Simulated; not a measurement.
{"formula": "Li4HP5O15", "space_group": "P-1", "property": "relaxed structure and formation energy", "method": {"name": "r²SCAN", "program": "dft", "known_error": "On oxides and halides in our tests, it missed measured formation enthalpies by 0.07 eV per atom and volumes by 1% on average. Its competing phases and elements may have used one too. Put on one zero, their energies agreed within 0.13 meV per atom in nine of ten, but about one magnetic run in fifty ended in another state."}, "notes": ["A learned potential took the relaxation's first steps, and DFT finished it. No distortion of lower symmetry was looked for, except any that an order of spins or orbitals brings, so the crystal may be unstable against one.", "The hull is built from a list of measured and predicted phases of these elements, in the same method. Most of those were relaxed by a learned potential and then loosely by DFT, which in a few left the potential's cell as it was.", "A label such as Li1 counts that element's sites, in the structure's order.", "The formation energy is relative to bcc Li, H₂ molecules, black P (measured enthalpies usually start from red P or else from white P, which lies higher) and O₂ molecules.", "Our list of phases has no other structure of this formula, so none was compared.", "The gap in r²SCAN is typically 20 to 30% too narrow, by our tests."], "structure": {"cell": {"a": 6.615, "b": 7.258, "c": 11.413, "alpha": 72.49, "beta": 83.66, "gamma": 85.56}, "sites": [["Li", "2i", 0.0738, 0.1033, 0.3239], ["Li", "2i", 0.1131, 0.139, 0.0549], ["Li", "2i", 0.1869, 0.1879, 0.765], ["Li", "2i", 0.2212, 0.211, 0.5126], ["H", "2i", 0.4613, 0.1967, 0.9193], ["P", "2i", 0.1089, 0.5241, 0.1406], ["P", "2i", 0.2091, 0.6232, 0.5498], ["P", "2i", 0.2974, 0.7412, 0.2742], ["P", "2i", 0.3577, 0.7796, 0.9385], ["P", "2i", 0.4294, 0.8442, 0.671], ["O", "2i", 0.0366, 0.7677, 0.5477], ["O", "2i", 0.0648, 0.332, 0.8847], ["O", "2i", 0.0769, 0.3149, 0.1672], ["O", "2i", 0.1308, 0.8938, 0.2451], ["O", "2i", 0.1781, 0.4121, 0.5971], ["O", "2i", 0.1949, 0.9345, 0.9286], ["O", "2i", 0.229, 0.5485, 0.25], ["O", "2i", 0.2593, 0.9939, 0.6567], ["O", "2i", 0.2823, 0.5782, 0.0248], ["O", "2i", 0.3319, 0.6639, 0.4158], ["O", "2i", 0.36, 0.1023, 0.3807], ["O", "2i", 0.3816, 0.6674, 0.6241], ["O", "2i", 0.4324, 0.7299, 0.8161], ["O", "2i", 0.4433, 0.1874, 0.0135], ["O", "2i", 0.4951, 0.2122, 0.7911]], "relaxed_in": "r²SCAN", "before_relaxation": {"source": "a calculated one from the Materials Project", "space_group": "P-1", "cell": {"a": 6.723, "b": 7.348, "c": 11.544, "alpha": 72.7, "beta": 83.3, "gamma": 85.4}, "sites": [["Li", "2i", 0.0751, 0.1035, 0.3239], ["Li", "2i", 0.1148, 0.1388, 0.0551], ["Li", "2i", 0.1866, 0.1888, 0.7637], ["Li", "2i", 0.2209, 0.2124, 0.5119], ["H", "2i", 0.4579, 0.2031, 0.9231], ["P", "2i", 0.1096, 0.5249, 0.1407], ["P", "2i", 0.2091, 0.6242, 0.5482], ["P", "2i", 0.2994, 0.7404, 0.2728], ["P", "2i", 0.356, 0.7786, 0.937], ["P", "2i", 0.4275, 0.8438, 0.6698], ["O", "2i", 0.0374, 0.7683, 0.5469], ["O", "2i", 0.0638, 0.332, 0.8838], ["O", "2i", 0.079, 0.3168, 0.1669], ["O", "2i", 0.1338, 0.8933, 0.2456], ["O", "2i", 0.1796, 0.4142, 0.5962], ["O", "2i", 0.1955, 0.9346, 0.9284], ["O", "2i", 0.2289, 0.5485, 0.2495], ["O", "2i", 0.26, 0.9952, 0.6561], ["O", "2i", 0.2816, 0.5791, 0.0243], ["O", "2i", 0.3318, 0.6635, 0.4142], ["O", "2i", 0.3622, 0.1055, 0.3799], ["O", "2i", 0.3804, 0.6694, 0.6214], ["O", "2i", 0.4254, 0.7278, 0.8146], ["O", "2i", 0.4436, 0.1902, 0.0174], ["O", "2i", 0.4946, 0.2163, 0.7934]]}}, "values": {"formation_energy_eV_per_atom": -2.347, "energy_above_hull_meV_per_atom": 0, "cohesive_energy_eV_per_atom": 5.07, "band_gap_eV": 6.77, "gap_is_direct": false, "least_direct_gap_eV": 6.81, "density_g_per_cm3": 2.71, "volume_Å3_per_atom": 10.38, "magnetic_order": "none", "dimensions_of_bonding": 3, "is_polar": false, "nearest_neighbours_Å": {"H–O": 1.05, "P–O": 1.48, "Li–O": 1.89}, "neighbours": {"Li1": "5 O (4 at 1.97 to 2.07 and 1 at 2.33 Å) [LiO₅ square pyramid]", "Li2": "6 O at 2.05 to 2.37 Å [LiO₆ octahedron, uneven bonds, angles 80 to 102°]", "Li3": "6 O at 2.02 to 2.25 Å [LiO₆ octahedron, uneven bonds, angles 81 to 100°]", "Li4": "4 O at 1.89 to 2.01 Å [LiO₄, with angles of 93 to 152°]", "H": "1 O at 1.05 Å, facing 1 O at 1.43 Å (O–H···O 177°)", "P1, P2, P3, P4 and P5": "4 O at 1.48 to 1.62 Å", "O1, O2, O3, O5 and O11": "1 P at 1.48 to 1.49 Å and 2 Li at 1.89 to 2.11 Å", "O4": "1 P at 1.49 Å and 3 Li (1 at 1.98, 1 at 2.25 and 1 at 2.37 Å)", "O6 and O8": "1 P at 1.48 to 1.49 Å and 3 Li at 1.93 to 2.36 Å", "O7, O9, O10, O12 and O13": "2 P at 1.56 to 1.62 Å (130 to 141° apart)", "O14": "1 H at 1.05 Å, 1 P at 1.54 Å and 1 Li at 2.22 Å", "O15": "1 H at 1.43 Å (bonded to another atom), 1 P at 1.50 Å and 1 Li at 2.12 Å"}, "shortest_distances_of_other_pairs_Å": {"Li–Li": 2.79}, "lowest_mixture_of_other_formulas": [{"formula": "LiPO3", "space_group": "P2/c", "share_of_atoms": 0.8, "formation_energy_eV_per_atom": -2.458}, {"formula": "HPO3", "space_group": "Pbcm", "share_of_atoms": 0.2, "formation_energy_eV_per_atom": -1.88, "structure_is_from": "our own calculations"}], "energy_above_that_mixture_meV_per_atom": -5}, "notes_on_the_results": {"notes": ["Through its 5 O, Li1 shares edges with 3 Li, and corners with 1 Li (Li–O–Li 94°) and 5 P. Through their 6 O, Li2 and Li3 each share edges with 4 Li, and corners with 6 P. Through its 4 O, Li4 shares edges with 2 Li, and corners with 1 Li (Li–O–Li 94°) and 4 P. Through their 4 O, P1 to P4 each share corners with 4 Li and 2 P (P–O–P 130 to 141°). Through its 4 O, P5 shares corners with 5 Li and 2 P (P–O–P 135 to 136°).", "The relaxed crystal is itself among the listed phases, one from the Materials Project, and the Materials Project or the COD lists a sample in its space group.", "No moments survive from a start with parallel spins.", "The band gap is indirect, from a point near k = (0.31, 0.3, 0.14) to Γ. The least direct gap lies at Γ. Here k is in the reciprocal axes of the conventional cell."]}, "run_times": {"relaxation_and_ground_state": ["The learned potential PET-MAD, first guess at the structure, which DFT may not use (50 atoms): 22 s on 4 vCPUs (Intel Xeon).", "r²SCAN single point, 2 runs (50 atoms): 18 s (24 k-points, spin-polarised) and 33 s (84 k-points) on 16 vCPUs (AMD EPYC).", "r²SCAN relaxation (50 atoms, 24 k-points, 9 steps): 24 s on 16 vCPUs (AMD EPYC).", "r²SCAN single point with band energies, 2 runs (50 atoms, 24 k-points): 24 s (bands at 22 k-points) and 37 s (bands at 110 k-points) on 16 vCPUs (AMD EPYC).", "Together these used 38 vCPU-minutes."]}}